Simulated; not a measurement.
{"formula": "Cu3SbS4", "space_group": "Pmn2_1", "property": "point defect", "of": {"defect": "Co on Cu's site", "site": ["Cu", "4b", 0.2514, 0.3316, 0.499]}, "method": {"name": "r²SCAN supercell at one k-point, searched from several starting structures in PBEsol, corrected for its size, and set against HSE06's band edges", "program": "VASP 6.6.1, with our DFT code for the band edges and the permittivity, and pydefect 0.10.1 for the correction", "known_error": "Twenty-nine levels of Ti to Cu, nearly all in tetrahedral semiconductors, were 0.2 eV from measured ones on average, but both in gaps of over 3.5 eV were 0.8 too high; formation energies were 0.5 eV off for Schottky and Frenkel pairs, nearly all in halides, and a like calculation of neutral oxygen vacancies was 0.8 eV off; those tests had no host whose gap r²SCAN closes."}, "notes": ["Charges from +4 to 0 were calculated, in a supercell of 64 atoms whose images lie 11.8 Å apart. There, at one mean-value k-point, away from Γ, VASP relaxed 27 defect structures with PBEsol, and then, with r²SCAN, the best at each charge that the defect held. A relaxation stops, often at its first step in the second functional, once it is predicted to gain under 4 meV more in the first or 8 meV in the second, and that gain is counted. One that runs out of steps may have up to 50 meV left. The size correction (after Kumagai and Oba) uses a static permittivity of 19 to 26 by axis, from our DFT code's perturbation theory with r²SCAN. That functional gives this crystal next to no gap, so the permittivity is a rough one, from a coarse k-mesh that avoids the points of high symmetry. Of two sites it is on the one that is lowest at a charge of +2, by 0.06 eV in PBEsol. Its other charges were started only there, and on another site its levels may differ.", "The values leave out spin–orbit coupling.", "The remaining notes are on the crystal's structure and ground state.", "A real form can lie above another if it is made at high pressure or temperature. DFT can also misrank two forms, as r²SCAN puts rutile above anatase, and hcp Co above bcc.", "r²SCAN puts Cu's and Ag's filled d levels too high, so such a compound's gap is typically 0.6 to 1.1 eV too narrow, and can close."], "caution": "Some of these results are doubtful; see the notes after them.", "values": {"stable_charges": null, "transition_levels": null, "formation_energy_with_fermi_level_at_valence_band_top_eV": null, "formation_energy_with_fermi_level_in_mid_gap_eV": null}, "structure": {"cell": {"a": 7.551, "b": 6.544, "c": 6.266}, "sites": [["Cu", "2a", 0, 0.1664, 0], ["Cu", "4b", 0.2514, 0.3316, 0.499], ["Sb", "2a", 0, 0.8333, 0.5026], ["S", "2a", 0, 0.1802, 0.6356], ["S", "2a", 0, 0.8324, 0.1145], ["S", "4b", 0.2388, 0.3428, 0.1352]], "relaxed_in": "r²SCAN", "starting_structure": "a calculated one from the Materials Project"}, "ground_state": {"method": "r²SCAN", "program": "our DFT code", "energy_above_hull_meV_per_atom": 21, "magnetic_order": "none"}, "notes_on_the_results": {"notes": ["The band edges are HSE06's, by our DFT code, 0.5 eV apart. Aligned by the mean electrostatic potential, HSE06's valence-band top lies 0.61 eV below r²SCAN's, and its conduction-band bottom 0.13 eV below r²SCAN's, whose gap is 0.00 eV with the supercell's settings. Since its bands meet or nearly do, r²SCAN's edges needn't be the same states as HSE06's, so whatever rests on them is rough. Unless it is said below, a deep level stays put while those edges move, so its depth changes by that edge's shift.", "The defect's levels aren't settled, since at every charge that was calculated some of the charge was in a band, and not on the defect.", "These further numbers aren't settled. States at a charge of +2 and 0 aren't counted, since some of the charge is in a band. If they are counted, then by r²SCAN's own states, at +2, +1 and 0, (+2/0) lies 0.14 eV below the conduction-band bottom. A carrier in a wide orbital is counted from its band edge there, and moves with it from r²SCAN to HSE06. The energy of so spread a hole depends on the cell. At its one k-point, the perfect crystal's highest filled level lies 0.16 eV below the valence-band top. The formation energy in mid-gap is then 1.23 eV, under the conditions of growth that favour the defect most.", "The remaining notes are on the crystal's structure and ground state.", "Another structure of this formula, a measured one (COD 9011133) in space group I-42m, lies 7 meV per atom below the crystal."]}, "run_times": {"this_property": ["Our DFT code, r²SCAN single point (16 atoms, 36 k-points): 13 s on 4 vCPUs (AMD EPYC).", "Our DFT code, HSE06 single point with band energies, 2 runs (16 atoms, 54 k-points, bands at 4 k-points): 3.1 to 3.6 min each on 16 vCPUs (AMD EPYC).", "Our DFT code, HSE06 single point (16 atoms, 54 k-points): 1.7 min on 16 vCPUs (AMD EPYC).", "Our DFT code, r²SCAN single point with band energies (16 atoms, 64 k-points, bands at 4 k-points): 17 s on 4 vCPUs (AMD EPYC).", "Our DFT code, r²SCAN DFPT permittivity and Born charges with their ground state (16 atoms, 36 k-points): 4.6 min on 16 vCPUs (AMD EPYC).", "Our DFT code, r²SCAN DFPT Γ-point phonons with their ground state (16 atoms, 36 k-points): 47 min on 16 vCPUs (AMD EPYC).", "pydefect, finite-size charge corrections, 22 runs: 2 to 3 s each on 4 vCPUs, summing to 53 s.", "Its runs, timed or not, include those on the perfect crystal, and any on an element, but not those behind its hull of competing phases."]}}